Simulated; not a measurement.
{"formula": "BaPbP2O7", "space_group": "Pnma", "property": "dielectric response", "method": {"name": "r²SCAN perturbation theory, at 0 K", "program": "dft", "known_error": "In our tests of r²SCAN on salts of Pb or Bi, without spin–orbit coupling, no electronic permittivity under 10 was compared with a measurement."}, "notes": ["The indices and the reflectance, at normal incidence, hold well below the gap and above the vibrations, and the polarisability is by Clausius and Mossotti's relation. A single permittivity is a mean over directions, and the single index and the reflectance follow from the mean electronic permittivity. The principal indices are listed lowest first, and the birefringence is their spread.", "Tensors have x along a and y in the plane of a and b, and a Born tensor is that of the atom at its site's listed position, with a row for each direction of the field. An element's sites are numbered in the structure's order.", "The listed frequencies are harmonic, at Γ and transverse, with each degenerate set given once, and a negative one is imaginary. Stability away from Γ wasn't calculated.", "The remaining notes are on the crystal's structure and ground state.", "The gap in r²SCAN is typically 20 to 30% too narrow, by our tests.", "With spin–orbit coupling a gap in r²SCAN is usually too narrow, so it needn't be nearer the real one than the gap without."], "caution": "The crystal's structure or ground state is in some doubt; see the notes after the results.", "values": {"static_permittivity": null, "electronic_permittivity": 2.99, "ionic_permittivity": null, "refractive_index": 1.73, "principal_refractive_indices": [1.728, 1.729, 1.735], "birefringence": 0.006, "reflectance_below_the_gap": 0.072, "electronic_polarisability_Å3_per_formula_unit": 16.5, "static_permittivity_tensor": null, "electronic_permittivity_tensor": [[2.99, 0, 0], [0, 2.99, 0], [0, 0, 3.01]], "born_charges_e": [{"site": "Ba", "mean": 2.78, "tensor": [[2.65, 0, 0.25], [0, 2.98, 0], [0.33, 0, 2.71]]}, {"site": "Pb", "mean": 3.25, "tensor": [[3.13, 0, -0.39], [0, 3.16, 0], [-0.49, 0, 3.47]]}, {"site": "P1", "mean": 3.57, "tensor": [[4.18, 0, -0.72], [0, 2.81, 0], [0.23, 0, 3.72]]}, {"site": "P2", "mean": 3.36, "tensor": [[3.6, 0, -0.05], [0, 3.26, 0], [-0.99, 0, 3.22]]}, {"site": "O1", "mean": -1.86, "tensor": [[-2.56, 0, 1.3], [0, -0.78, 0], [1.32, 0, -2.24]]}, {"site": "O2", "mean": -1.81, "tensor": [[-1.08, 0, -0.17], [0, -1.88, 0], [-0.2, 0, -2.48]]}, {"site": "O3", "mean": -1.93, "tensor": [[-3.38, 0, 0.6], [0, -1.2, 0], [0.73, 0, -1.22]]}, {"site": "O4", "mean": -1.83, "tensor": [[-1.71, 0.22, -0.12], [0.18, -1.94, 0.1], [-0.28, 0.37, -1.83]]}, {"site": "O5", "mean": -1.85, "tensor": [[-1.57, -0.3, 0.18], [-0.2, -2.24, 0.12], [0, -0.02, -1.75]]}], "infrared_active_frequencies_cm-1": [-29, 58, 59, 70, 73, 79, 106, 109, 109, 119, 127, 131, 142, 145, 147, 171, 184, 191, 198, 221, 303, 305, 311, 323, 330, 417, 454, 475, 509, 513, 518, 529, 534, 542, 593, 601, 723, 723, 929, 943, 989, 991, 1031, 1033, 1057, 1076, 1094, 1107, 1136, 1154], "permittivity_that_each_adds": null, "other_optical_frequencies_cm-1": [-43, -42, -40, 43, 46, 55, 60, 62, 67, 73, 73, 74, 80, 82, 91, 95, 100, 101, 101, 104, 104, 111, 115, 125, 127, 128, 131, 141, 148, 153, 167, 173, 177, 179, 183, 215, 215, 304, 305, 306, 308, 314, 321, 338, 416, 418, 420, 455, 463, 505, 506, 508, 510, 515, 528, 542, 545, 547, 556, 587, 601, 737, 738, 924, 940, 987, 988, 1045, 1045, 1061, 1065, 1066, 1074, 1076, 1076, 1094, 1108, 1113, 1144], "highest_polar_longitudinal_frequency_cm-1": 1168}, "structure": {"cell": {"a": 9.132, "b": 5.63, "c": 13.458}, "sites": [["Ba", "4c", 0.1582, 0.25, 0.2397], ["Pb", "4c", 0.1367, 0.25, 0.9116], ["P", "4c", 0.0429, 0.25, 0.6799], ["P", "4c", 0.2827, 0.25, 0.5342], ["O", "4c", 0.1142, 0.25, 0.5704], ["O", "4c", 0.2768, 0.25, 0.4217], ["O", "4c", 0.3785, 0.25, 0.8366], ["O", "8d", 0.0931, 0.0277, 0.735], ["O", "8d", 0.1434, 0.5261, 0.0742]], "relaxed_in": "r²SCAN", "starting_structure": "a calculated one from the Materials Project"}, "ground_state": {"method": "r²SCAN", "program": "dft", "energy_above_hull_meV_per_atom": 0, "magnetic_order": "none"}, "notes_on_the_results": {"notes": ["The static permittivity is too unsure to count as a result. A vibration at Γ is imaginary, at 43i cm⁻¹, so in r²SCAN the crystal would distort, unless zero-point motion or heat holds it. The ions' response holds only at a minimum. Moving the atoms along the vibration at 43i cm⁻¹ would lower the space group to P2_1/c. From the electrons and the real vibrations alone, the static permittivity would be 10.2 along a, 11.4 along b and 14.3 along c, with a mean of 12.0. That leaves out a polar vibration that came out imaginary or at zero, so a real crystal's value may be far higher for a field along that vibration's dipole.", "The lowest optical vibration's kinetic energy is 61% Pb and 38% O, and the highest one's 57% O and 43% P.", "By site, the lowest vibration's kinetic energy is 61% Pb, 17% O5 and 17% O2.", "The structure's symmetry forbids piezoelectricity.", "The remaining notes are on the crystal's structure and ground state.", "The ground state's band edges weren't searched for again with spin–orbit coupling, so its gap with that may be too wide."]}, "run_times": {"this_property": ["r²SCAN DFPT Γ-point phonons, permittivity and Born charges with their ground state (44 atoms, 16 k-points, further k-points of its own for the field's response): 3.6 min on 16 vCPUs (Intel Xeon)."]}}